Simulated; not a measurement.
{"formula": "CuSO4", "space_group": "P2_1/m", "property": "orbital make-up of the electronic states", "method": {"name": "r²SCAN+U+rVV10 (U = 3 eV on Cu), with Löwdin's projections of the states", "program": "our DFT code", "known_error": "In our tests on eleven compounds of Cr to Ni, VASP's U, which acts on other orbitals than our DFT code's, gave the d states 1 to 9 points more of the valence edge, in one made the lowest empty state another band's, and moved the d states' centre up by up to 0.4 eV and the anion's p down by up to 0.6 in the five where those were compared, while another choice of orbitals often changes a share by 10 to 60% of itself."}, "notes": ["Our DFT code projects the states on free atoms' orbitals, made orthogonal by Löwdin's method, and our own script averages over energy, so counts and shares are approximate.", "A shell's centre is the mean energy of the middle 80% of its filled states, over all its element's atoms, and its marks are the means around their 10% and 90% points. Its count includes its share of the bonds, so a formally empty shell has one too.", "What a shell has below the lowest energy that is counted, as in the 2s bands of N, O and F, is left out, so its count can be short.", "Energies are from the valence-band top, and states are counted down to −12 eV. A shell may have gaps between its marks, so its centre is a mean and needn't be a level. Weight in a distant band can pull a mark far out, and the centre too.", "The U lowers the filled states of the shell that it acts on and raises the empty ones, so these figures depend on its size.", "The shares of the highest filled and the lowest empty state are means over any states that are degenerate with them. Those within 0.3 eV can differ, since a flatter band nearby can outweigh that state.", "The rest of the states lies in shells that aren't named, such as most elements' outer s, or in no orbital, as between the atoms. Most metals' empty p shells aren't projected on, so their neighbours' counts and shares take in part of that weight.", "The remaining notes are on the crystal's structure and ground state.", "In our tests on ten oxides and oxychlorides of divalent Cu, the gap in r²SCAN with a U missed measured ones by 0.4 eV on average, and was from 1.0 too narrow to 0.4 too wide.", "r²SCAN+U+rVV10 can choose the wrong magnetic order, or give one to a crystal that really has none."], "caution": "The crystal's structure or ground state is in some doubt; see the notes after the results.", "structure": {"cell": {"a": 4.679, "b": 6.72, "c": 4.65, "beta": 85.86}, "sites": [["Cu", "2a", 0, 0, 0], ["S", "2e", 0.3655, 0.25, 0.1831], ["O", "2e", 0.2336, 0.25, 0.8872], ["O", "2e", 0.6765, 0.25, 0.1598], ["O", "4f", 0.2467, 0.064, 0.3157]], "relaxed_in": "r²SCAN+U+rVV10 (U = 3 eV on Cu)", "starting_structure": "a calculated one from the Open Quantum Materials Database"}, "values": {"filled_shells": {"Cu 3d": {"electrons_per_atom": 9.2, "centre_eV": -2.96, "lower_mark_eV": -5.2, "upper_mark_eV": -1.1}, "S 3p": {"electrons_per_atom": 1.2, "centre_eV": -6.49, "lower_mark_eV": -7.3, "upper_mark_eV": -3.4}, "O 2p": {"electrons_per_atom": 4.9, "centre_eV": -3.37, "lower_mark_eV": -7.2, "upper_mark_eV": -0.6}}, "shares_within_0.3_eV_of_the_valence_band_top_percent": {"O 2p": 78, "Cu 3d": 21, "the rest": 2}, "shares_within_0.3_eV_of_the_conduction_band_bottom_percent": {"Cu 3d": 66, "O 2p": 30, "S 3p": 1, "the rest": 3}, "shares_of_the_highest_filled_state_percent": {"O 2p": 79, "Cu 3d": 19, "the rest": 1}, "shares_of_the_lowest_empty_state_percent": {"Cu 3d": 67, "O 2p": 29, "S 3p": 1, "the rest": 3}}, "ground_state": {"method": "r²SCAN+U+rVV10", "program": "our DFT code", "energy_above_hull_meV_per_atom": 107, "magnetic_order": "antiferromagnetic"}, "notes_on_the_results": {"notes": ["The remaining notes are on the crystal's structure and ground state.", "The crystal lies 107 meV per atom above another structure of this formula, a measured one (COD 9009830) in space group Pnma.", "The electrons with a U may settle in several states, and this is the lowest that a search found in this cell."]}, "run_times": {"this_property": ["Our DFT code, r²SCAN+U+rVV10 single point with density of states (24 atoms, 72 k-points, 648-point k-mesh for the density of states, spin-polarised): 87 s on 16 vCPUs (AMD EPYC)."]}}